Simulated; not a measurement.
{"material": "amorphous SiO₂/largely crystalline HfO₂ with an oxide layer of 75% Mg and 25% Sr", "family": "dipole layers between amorphous silica and largely crystalline hafnia", "design": {"dopant": "Sr", "codopant": "Mg", "share": 75}, "added_cations_1e14_per_cm2": {"Mg": 5.44, "Sr": 1.81}, "method": "Learned potentials made this structure. NEP89 quenched the two films, and PET-MAD relaxed them, and then, with every mass set to 25 u, melted the middle of the stack at 5000 K, held it at 3200 K for 4.5 ps, cooled it to 1400 K in 9 ps and then to 100 K, and relaxed it. r²SCAN at 500 eV (PAW, Γ point, dipole correction) then relaxed it for up to 12 steps, towards 0.12 eV/Å. Atoms tagged 0 stayed where the potentials put them, and those tagged 2 moved as one body. The undoped stacks' and crystalline oxides' values were calculated beforehand in the DFT code, with the same PAW files. A threshold shift is the vacuum step of a blank, which is the same stack with a layer of HfO₂, less this stack's.", "check_against_measurements": "This method missed its check: for six elements, differences between mean shifts were 0.32 V off, where 0.25 was allowed and predicting no change gives 0.44. That supports a large change's direction, and not its size. The other quantities are unchecked. Measured with Sr alone, in other stacks: the most negative of five caps of unknown dose (Kirsch et al., Applied Physics Letters, 2008), whose shifts were 0.25 to 0.6 V in size (Sivasubramani et al., VLSI Symposium 2007).", "limits": "There is no silicon channel, gate metal or fixed charge, and the layer was put at the interface by hand. The potentials have no explicit long-range electrostatics. PET-MAD's energies favour large dipoles more than r²SCAN's do, so it probably exaggerates differences between layers. The slab's free faces can set its gap. The melt's height is fixed by an assumed volume for each oxide, which the added thickness mostly repeats.", "note": "This is one small glass. Its step scatters from glass to glass by 0.6 to 1.2 V, depending on the layer, so only the mean of many is a prediction. A state's shares are as the DFT code divides it among the atoms, and another division would give other shares.", "zero_of_the_shifts": "The blank only adds HfO₂ to HfO₂, which should shift nothing, yet its vacuum step lies 0.26 ± 0.05 V from that of the stack with no layer, for an unknown cause. So the zero of these shifts is unsure by about that much, and those from the blank were mostly more negative than the measured ones.", "threshold_shift_of_all_cells_V": {"mean": -0.595, "standard_error": 0.08, "cells": 128, "mean_from_the_stack_with_no_layer": -0.33}, "r2SCAN": {"vacuum_step_hafnia_less_silica_eV": -1.149, "slab_gap_eV": 3.873, "highest_filled_state_shares": {"Si": 0.0, "O": 0.95, "Hf": 0.03, "Mg": 0.01, "Sr": 0.0}, "lowest_empty_state_shares": {"Si": 0.0, "O": 0.41, "Hf": 0.59, "Mg": 0.0, "Sr": 0.0}, "threshold_shift_V": -0.692, "largest_force_left_eV_per_angstrom": 0.226, "dopants": {"Mg": {"effective_coordination_number": 4.18, "oxygen_bond_angstrom": 2.024, "share_of_its_oxygens_on_Si": 0.57, "share_of_its_oxygens_on_Hf": 0.67}, "Sr": {"effective_coordination_number": 5.72, "oxygen_bond_angstrom": 2.596, "share_of_its_oxygens_on_Si": 0.5, "share_of_its_oxygens_on_Hf": 0.83}}, "Si_O_Si_bridges": 41, "oxygens_on_one_Si": 15, "O_O_bonds": 0}, "structure_from_the_learned_potentials": {"cell_angstrom": [10.5, 10.5, 29.0], "elements": "Si O O O O Si Si O O O Si O Si O O Si Si O Si Si O O O O O O O Si O O Si O O O O O O O Si O Si Si O O Si O Si O O O O Si O O O O Si O O O Si O O Si O O Si O O Si Si Si O O O O Hf O O Hf Hf O O O O O Hf O O O O O Hf O O O Hf O O O O O O Hf O O Hf Hf Hf O O O O O Hf O O Hf Hf Hf O O Hf O O Hf O O O O Hf Hf O O Hf O Hf O Hf Hf O Hf Hf O Mg O Mg Sr O O Mg Mg Mg Sr Mg O O O O O", "tags": "1111101001001000110101010100110100111100100110101001001000011110010110111121112112111211121211222122111121221212211111122222212121221122221222221111111111111111", "positions_angstrom": [[6.591, 3.148, 16.277], [6.443, 6.742, 11.223], [1.923, 8.649, 11.572], [8.525, 0.647, 13.67], [9.815, 4.414, 12.889], [1.683, 9.349, 6.217], [9.472, 6.315, 9.89], [3.358, 4.165, 8.812], [4.925, 0.256, 5.974], [8.999, 6.954, 11.279], [9.61, 0.079, 6.401], [5.833, 0.377, 8.441], [2.603, 2.161, 11.656], [0.012, 7.313, 9.093], [5.95, 8.423, 5.645], [5.747, 9.278, 8.711], [7.911, 1.96, 10.325], [1.29, 3.156, 11.564], [7.364, 8.308, 6.489], [5.607, 2.566, 12.339], [2.105, 6.207, 8.06], [1.791, 6.845, 13.353], [8.967, 1.576, 6.223], [9.125, 2.722, 11.079], [4.511, 8.769, 7.766], [5.346, 8.756, 10.17], [7.072, 8.589, 8.072], [4.584, 9.181, 6.171], [8.102, 0.448, 10.874], [2.081, 0.723, 12.279], [1.116, 0.447, 8.522], [3.873, 2.824, 12.481], [8.209, 4.13, 6.913], [3.106, 8.949, 5.494], [7.587, 6.652, 13.593], [4.009, 5.142, 16.286], [6.438, 2.49, 10.894], [5.738, 1.161, 13.128], [8.014, 2.541, 7.145], [8.266, 6.064, 8.814], [7.658, 7.345, 12.136], [0.682, 6.831, 7.688], [0.907, 7.991, 6.61], [10.207, 9.906, 12.168], [4.992, 7.232, 10.696], [1.533, 2.036, 8.507], [8.602, 10.316, 12.319], [8.243, 2.182, 8.717], [2.011, 5.947, 10.818], [2.145, 10.183, 7.529], [6.48, 2.259, 6.737], [1.162, 10.055, 11.536], [10.131, 0.107, 7.958], [10.202, 5.732, 7.032], [7.634, 4.099, 15.51], [7.892, 6.78, 6.32], [8.597, 5.654, 7.264], [3.987, 2.076, 7.547], [8.492, 9.428, 6.081], [10.208, 4.893, 10.234], [2.367, 5.07, 16.2], [4.177, 6.323, 9.635], [6.025, 3.919, 13.11], [5.31, 1.259, 7.178], [0.48, 10.253, 5.523], [3.343, 1.944, 10.218], [3.064, 2.584, 8.745], [1.116, 10.474, 10.014], [4.025, 7.293, 12.005], [2.675, 5.5, 9.38], [2.408, 7.141, 11.929], [10.25, 3.795, 11.455], [2.341, 1.529, 18.336], [10.374, 8.634, 15.515], [2.011, 9.252, 21.693], [4.167, 0.125, 15.887], [5.931, 0.633, 15.055], [3.662, 9.829, 19.896], [9.01, 9.252, 21.691], [3.866, 0.184, 17.909], [1.963, 8.472, 19.546], [3.761, 8.926, 23.505], [3.48, 7.348, 19.145], [2.085, 6.725, 16.47], [0.311, 9.936, 19.91], [2.007, 1.28, 21.491], [10.21, 7.095, 16.636], [0.09, 7.645, 18.692], [1.722, 4.226, 17.435], [5.51, 4.001, 21.691], [9.021, 10.089, 17.97], [9.011, 4.004, 21.695], [5.59, 8.175, 19.578], [5.261, 1.451, 18.498], [3.76, 1.234, 23.445], [0.259, 6.486, 23.456], [3.762, 10.365, 21.975], [6.226, 3.939, 17.673], [7.26, 6.484, 23.451], [2.011, 4.004, 21.69], [8.163, 6.997, 16.647], [7.231, 4.695, 19.929], [3.779, 3.886, 19.748], [5.711, 3.122, 19.51], [0.263, 3.674, 23.504], [7.133, 9.803, 19.873], [5.51, 7.78, 23.081], [0.259, 10.367, 21.976], [7.418, 5.763, 18.057], [7.259, 3.675, 23.506], [0.366, 4.491, 19.983], [0.259, 8.928, 23.504], [9.008, 1.281, 21.494], [7.544, 2.184, 19.441], [4.163, 7.06, 17.031], [10.421, 5.529, 15.529], [10.448, 2.244, 18.735], [9.077, 3.454, 19.592], [9.008, 8.816, 19.483], [9.01, 7.781, 23.082], [9.011, 6.532, 21.497], [3.762, 6.484, 23.453], [5.51, 2.529, 23.081], [5.508, 1.28, 21.495], [0.26, 1.234, 23.448], [1.902, 3.354, 19.204], [7.258, 8.926, 23.506], [2.049, 9.46, 17.748], [5.508, 6.528, 21.498], [9.035, 4.57, 17.982], [9.01, 2.529, 23.08], [2.009, 7.782, 23.085], [5.274, 2.693, 15.458], [5.176, 9.032, 17.88], [0.261, 5.119, 21.982], [5.511, 9.251, 21.689], [3.761, 5.118, 21.98], [7.261, 1.233, 23.452], [0.494, 0.471, 17.931], [7.261, 5.116, 21.979], [2.009, 6.532, 21.5], [2.01, 2.529, 23.077], [7.262, 10.367, 21.978], [3.76, 3.675, 23.505], [7.228, 0.624, 18.294], [7.562, 7.39, 19.341], [0.758, 5.336, 13.84], [2.225, 8.924, 14.895], [7.259, 1.64, 16.486], [5.556, 6.453, 18.296], [9.092, 10.242, 15.387], [7.777, 4.699, 13.668], [4.24, 3.989, 14.413], [9.955, 3.264, 16.103], [6.894, 7.756, 15.178], [4.925, 7.68, 15.41], [7.712, 8.935, 12.384], [0.098, 0.902, 16.106], [7.151, 9.648, 15.434], [2.213, 4.317, 14.757]]}, "structure_after_r2SCAN": {"cell_angstrom": [10.5, 10.5, 29.0], "elements": "Si O O O O Si Si O O O Si O Si O O Si Si O Si Si O O O O O O O Si O O Si O O O O O O O Si O Si Si O O Si O Si O O O O Si O O O O Si O O O Si O O Si O O Si O O Si Si Si O O O O Hf O O Hf Hf O O O O O Hf O O O O O Hf O O O Hf O O O O O O Hf O O Hf Hf Hf O O O O O Hf O O Hf Hf Hf O O Hf O O Hf O O O O Hf Hf O O Hf O Hf O Hf Hf O Hf Hf O Mg O Mg Sr O O Mg Mg Mg Sr Mg O O O O O", "tags": "1111101001001000110101010100110100111100100110101001001000011110010110111121112112111211121211222122111121221212211111122222212121221122221222221111111111111111", "positions_angstrom": [[6.95, 2.729, 16.149], [6.426, 6.678, 11.238], [1.827, 8.568, 11.735], [8.424, 0.478, 13.65], [9.89, 4.248, 12.841], [1.683, 9.349, 6.217], [9.495, 6.263, 9.87], [3.358, 4.165, 8.812], [4.925, 0.256, 5.974], [9.021, 6.856, 11.269], [9.61, 0.079, 6.401], [5.833, 0.377, 8.441], [2.688, 2.092, 11.631], [0.012, 7.313, 9.093], [5.95, 8.423, 5.645], [5.747, 9.278, 8.711], [7.974, 1.862, 10.288], [1.399, 3.151, 11.533], [7.364, 8.308, 6.489], [5.729, 2.35, 12.261], [2.105, 6.207, 8.06], [1.96, 6.544, 13.343], [8.967, 1.576, 6.223], [9.266, 2.533, 11.02], [4.511, 8.769, 7.766], [5.371, 8.742, 10.17], [7.072, 8.589, 8.072], [4.584, 9.181, 6.171], [8.098, 0.338, 10.812], [2.093, 0.689, 12.231], [1.116, 0.447, 8.522], [4.024, 2.641, 12.416], [8.209, 4.13, 6.913], [3.106, 8.949, 5.494], [7.691, 6.466, 13.555], [4.171, 4.592, 16.108], [6.525, 2.421, 10.809], [5.865, 0.884, 12.914], [8.014, 2.541, 7.145], [8.266, 6.064, 8.814], [7.682, 7.214, 12.135], [0.682, 6.831, 7.688], [0.907, 7.991, 6.61], [10.192, 9.933, 12.131], [5.005, 7.225, 10.69], [1.533, 2.036, 8.507], [8.578, 10.203, 12.251], [8.243, 2.182, 8.717], [1.977, 5.933, 10.786], [2.145, 10.183, 7.529], [6.48, 2.259, 6.737], [1.164, 10.01, 11.534], [10.131, 0.107, 7.958], [10.202, 5.732, 7.032], [7.856, 3.894, 15.485], [7.892, 6.78, 6.32], [8.597, 5.654, 7.264], [3.987, 2.076, 7.547], [8.492, 9.428, 6.081], [10.203, 4.807, 10.182], [2.442, 4.585, 15.978], [4.177, 6.316, 9.639], [6.203, 3.644, 13.1], [5.31, 1.259, 7.178], [0.48, 10.253, 5.523], [3.376, 1.882, 10.172], [3.064, 2.584, 8.745], [1.178, 10.36, 9.985], [4.01, 7.341, 11.97], [2.675, 5.5, 9.38], [2.406, 7.067, 11.928], [10.309, 3.685, 11.381], [2.813, 0.96, 18.064], [10.827, 8.191, 15.39], [2.474, 8.624, 21.468], [4.684, -0.345, 15.645], [6.447, 0.293, 14.786], [4.054, 9.306, 19.676], [9.473, 8.624, 21.467], [4.361, -0.377, 17.646], [2.476, 7.946, 19.339], [4.224, 8.298, 23.281], [3.985, 6.773, 18.99], [2.408, 6.257, 16.424], [0.783, 9.347, 19.677], [2.47, 0.652, 21.267], [10.694, 6.648, 16.483], [0.529, 7.103, 18.481], [2.06, 3.609, 17.244], [5.973, 3.373, 21.467], [9.482, 9.538, 17.719], [9.474, 3.376, 21.47], [6.121, 7.548, 19.339], [5.736, 0.868, 18.266], [4.223, 0.606, 23.221], [0.722, 5.858, 23.232], [4.225, 9.737, 21.75], [6.56, 3.39, 17.572], [7.724, 5.856, 23.226], [2.474, 3.376, 21.465], [8.664, 6.484, 16.476], [7.698, 4.098, 19.712], [4.226, 3.284, 19.559], [6.159, 2.496, 19.361], [0.726, 3.046, 23.28], [7.602, 9.198, 19.644], [5.973, 7.152, 22.857], [0.722, 9.739, 21.751], [7.892, 5.128, 17.793], [7.722, 3.047, 23.282], [0.801, 3.896, 19.763], [0.722, 8.3, 23.28], [9.471, 0.653, 21.27], [7.99, 1.557, 19.244], [4.474, 6.404, 16.901], [11.107, 4.939, 15.526], [10.927, 1.595, 18.626], [9.53, 2.816, 19.393], [9.462, 8.259, 19.255], [9.473, 7.153, 22.858], [9.474, 5.904, 21.273], [4.225, 5.856, 23.229], [5.973, 1.901, 22.856], [5.971, 0.652, 21.27], [0.723, 0.606, 23.223], [2.343, 2.758, 18.98], [7.722, 8.298, 23.281], [2.552, 8.889, 17.499], [5.971, 5.9, 21.273], [9.44, 3.852, 17.739], [9.473, 1.901, 22.856], [2.472, 7.154, 22.861], [5.677, 2.226, 15.308], [5.649, 8.484, 17.716], [0.724, 4.491, 21.758], [5.974, 8.623, 21.465], [4.224, 4.49, 21.756], [7.724, 0.605, 23.228], [0.998, -0.082, 17.71], [7.724, 4.488, 21.755], [2.472, 5.904, 21.276], [2.474, 1.901, 22.853], [7.725, 9.739, 21.754], [4.223, 3.047, 23.281], [7.654, 0.041, 18.019], [8.065, 6.779, 19.104], [1.094, 4.882, 13.64], [2.84, 8.465, 14.787], [7.771, 1.308, 16.265], [6.063, 5.906, 17.969], [9.484, 9.693, 15.436], [7.907, 4.521, 13.62], [4.498, 3.559, 14.408], [10.243, 2.672, 15.81], [7.134, 7.391, 15.282], [5.139, 7.214, 15.302], [7.725, 8.812, 12.35], [0.514, 0.416, 15.918], [7.538, 9.26, 15.467], [2.508, 3.816, 14.5]]}, "run_times": ["melt and quench of 2 cells with the learned potential PET-MAD, 64 runs (160 atoms): 2,382 to 5,599 s each on 4 vCPUs (AMD EPYC, Intel Xeon).", "r²SCAN relaxation, 128 runs (160 atoms): 110 to 929 s each on 16 vCPUs (AMD EPYC, Intel Xeon).", "HSE06 single point, 4 runs (160 atoms): 426 to 671 s each on 16 vCPUs (AMD EPYC)."]}